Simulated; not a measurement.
{"formula": "Ba4NS", "space_group": "C2/m", "property": "one free layer's structure and bands, and the energy to peel it off the crystal", "method": {"name": "r²SCAN+rVV10", "program": "dft", "known_error": "Layers with moments or a Hubbard U are all but untested against measurement, and in our tests of r²SCAN+rVV10 on others its exfoliation energies lay within the wide scatter of measurements for three crystals and 35% under the one measurement for a fourth, and of gapless layers only graphene has been compared, whose work function it put 0.3 eV too low."}, "notes": ["The layer's values leave out spin–orbit coupling.", "The free layer keeps the order of spins that it has within the crystal, and no other was tried.", "r²SCAN can give a metal moments that the real one lacks, so the layer's may be false, and so may the bands that it has with them.", "The layer was relaxed with about 14 Å of vacuum between its images, keeping its symmetry, and wasn't tested for distortions or unstable vibrations. Its cell is converged to about 0.3% by its stress, with any steps made between relaxations in fixed cells.", "The space group and the ground state are the bulk crystal's, as are the sizes of the errors in the later notes, though their warnings about the method hold for the layer too."], "caution": "Some of these results are doubtful; see the notes after them.", "values": {"exfoliation_energy_meV_per_Å2": 47.4, "exfoliation_energy_meV_per_atom": 247, "exfoliation_energy_from_a_better_stacking_meV_per_Å2": 48.7, "layer_band_gap_eV": 0.0, "layer_states_at_fermi_level_per_eV_per_atom": 0.86, "layer_work_function_eV": 2.92, "layer_magnetic_order": "ferromagnetic", "layer_net_moment_μB_per_formula_unit": 1.69, "layer_thickness_between_outermost_nuclei_Å": 3.3, "layer_strain_when_freed_percent": {"least": -0.7, "greatest": 0.0}, "layer_spacing_in_the_crystal_Å": 7.54, "shortest_contact_between_layers_Å": 4.35}, "structure": {"free_layer": {"layer_group_in_its_standard_setting": "p2/m11", "cell": {"a": 4.163, "b": 7.446, "gamma": 90.0}, "columns": ["element", "x", "y", "height_Å"], "atoms": [["Ba", 0.0, 0.2913, -1.65], ["Ba", 0.5, 0.8567, -1.535], ["Ba", 0.5, 0.1433, 1.535], ["Ba", 0.0, 0.7087, 1.65], ["N", 0.0, 0.0, 0.0], ["S", 0.5, 0.5, 0.0]], "relaxed_in": "r²SCAN+rVV10"}, "bulk_crystal": {"cell": {"a": 15.407, "b": 4.163, "c": 7.499, "beta": 101.66}, "sites": [["Ba", "4i", 0.1101, 0, 0.7556], ["Ba", "4i", 0.3966, 0, 0.8117], ["N", "2a", 0, 0, 0], ["S", "2d", 0, 0.5, 0.5]], "relaxed_in": "r²SCAN+rVV10", "starting_structure": "a calculated one from the Alexandria database"}}, "ground_state": {"method": "r²SCAN+rVV10", "program": "dft", "energy_above_hull_meV_per_atom": 93, "magnetic_order": "ferromagnetic", "kind_of_order_is_decided_in_this_method": false}, "notes_on_the_results": {"notes": ["Those differ slightly, which adds to the error of any difference between the runs, and can by itself fail a check.", "By an estimate from runs of rigid layers, the crystal would gain 1.2 meV/Å² by sliding its layers to another stacking.", "The shortest contact between the crystal's layers is Ba–Ba, which may be partly a chemical bond, unlike those in the van der Waals crystals of our tests.", "The remaining notes are on the crystal's structure and ground state.", "The magnetic order is undecided, since no order with opposed spins was tried. DFT often gives a metal weak moments that the real one lacks, so this one's may not be real."]}, "run_times": {"this_property": ["r²SCAN+rVV10 single point, 37 runs (6 atoms, 936 k-points, spin-polarised): 34 s to 3.9 min each on 16 vCPUs, summing to 45 min.", "r²SCAN+rVV10 single point, 2 runs (6 atoms, 104 k-points, spin-polarised, cell with vacuum): 65 s to 6.5 min each on 16 vCPUs.", "r²SCAN+rVV10 relaxation in a fixed cell, 4 runs (6 atoms, 104 k-points, spin-polarised, cell with vacuum): from 57 s to 5.5 min (both of those: 3 steps) on 16 vCPUs, summing to 15 min.", "r²SCAN+rVV10 relaxation in a fixed cell, with its SCF unconverged, 2 runs (6 atoms, 104 k-points, spin-polarised, cell with vacuum): 92 s to 2.4 min each on 16 vCPUs (AMD EPYC).", "r²SCAN+rVV10 single point with band energies (6 atoms, 104 k-points, bands at 146 k-points, spin-polarised, cell with vacuum): 6.1 min on 16 vCPUs (Intel Xeon).", "Together these used 21 vCPU-hours."]}}